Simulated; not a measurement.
{"step": "SiIN(C(CH3)(NCH3))(CH3)* → SiN(C(CH3)(NCH3))(CH3)* + I*", "face": "CoSi(100)", "about": "Part of a network of reactions for the thermal atomic layer deposition of CoSi on itself. The slab was cut from the crystal at rev-vdW-DF2's lattice (a = 4.419 Å), and is 7.5 Å thick, with its lowest 50% of atoms held and Co and Si outermost. In rev-vdW-DF2 it had the lowest surface energy, by only 1 to 3%, of 29 endings of 6 low-index faces that aren't polar, each in its smallest cell, at chemical potentials midway between those of the film's equilibria with its two neighbouring solids. In rev-vdW-DF2's tests of this slab with Cl, CO and an adatom, a finer k-mesh than the energies' moved an energy of adsorption by up to 0.008 eV (0.5%), a wider cell (where the site was the same) by 0.005 eV (0.3%), and more held layers by 0.01 eV (0.7%), where the percentages are of those energies' mean size. The clean slab has no moment in rev-vdW-DF2, but r²SCAN+rVV10 has a magnetic state that is 20 meV an atom lower, which isn't used.", "method": "Plane-wave PAW DFT in our DFT code. rev-vdW-DF2 made the structures and vibrations, from starts that learned potentials proposed, and r²SCAN+rVV10, optB88-vdW and RPBE are single points on those structures. optB88-vdW is close kin to rev-vdW-DF2, so their agreement shows little, and RPBE has no dispersion, so it binds large fragments too weakly. A star marks what is adsorbed. Each fragment is alone in its cell on a clean face, where a film that grows is crowded and rough. Energies are electronic, with no zero-point energy unless they say so. The slab is Co48Si48, with its lowest 48 atoms held, in a cell of 1.17 nm² by 25 Å, with a dipole correction. Its k-mesh is 2×2 shifted for structures and 3×3 for energies, which are extrapolated from a Gaussian smearing of 0.2 eV. Each energy had a search for lower electronic states. rev-vdW-DF2's also tested for a magnet, and the other methods have spin only where it found one. Wavenumbers are with the slab held still, so by the reduced mass the stretch of a bond to one of its atoms is too low, by up to about half where that atom is much the lighter. Reactants and products are each at their lowest found, and apart, from runs that aren't among those timed here. Atoms count as bonded within 1.22 times the sum of their covalent radii plus 0.1 Å, and hollows of different stacking aren't told apart.", "search": "The learned potential PET-MAD began 18 scans and 40 guesses with the bonds half made, and refined the lowest, which it also tried at 24 other places. Another learned potential climbed from 32 copies of the lowest tops. DFT tried 4 of the lowest paths, and a lower one may exist. Moves between sites and conformers are taken to be faster than the step. One calculator jumped between all these structures, which is the likely cause of any warning on its trajectory's energy.", "known_errors": ["Against 15 barriers of small molecules on Ru, Rh, Ir and NiAl, derived from measurements (three are those of functionals that match molecular beams, one of them RPBE), the mean absolute error was 0.41 eV (46% of the mean size) in rev-vdW-DF2, 0.50 (55%) in r²SCAN+rVV10, 0.35 (39%) in optB88-vdW and 0.16 (18%) in RPBE. On average rev-vdW-DF2 put the 7 from the gas 0.56 eV (77%) too low, the 5 splittings on the surface 0.29 eV (31%) too low and the 3 recombinations 0.28 eV (22%) too high. In rev-vdW-DF2, 29 differences between them of over 0.2 eV (0.87 on average) were 58% off, and 86% had the right sign. So rev-vdW-DF2 missed our pass mark (0.2 eV and 25%, with differences under 50% off and 85% right in sign). RPBE met it. Trends between faces are barely tested. No measured case had a halogen, a precursor or a large ligand, or was on Mo or a silicide.", "A random 162 steps were searched again on PET-MAD alone, about three times as hard and from another seed. In rev-vdW-DF2 its top was over 0.1 eV lower (about 14% of a typical barrier) in 24, and that much higher in 11. Only 10 of the lower ones were converged saddles that lead to the products, and those were at most 0.5 eV lower.", "As a test of the program alone, VASP made r²SCAN+rVV10 single points on the same structures for 1099 steps of smaller fragments without spin. Its barriers differed from our DFT code's by a mean 0.004 eV (0.6% of their mean size), and by at most 0.03."], "outcome": "The top is a saddle that was converged on DFT's forces, with a negative curvature along its mode. DFT relaxations from its two sides gave the structures before and after it. Those could stop at 0.05 eV/Å, so either may be a shelf and no true minimum.", "top_above_the_reactants_eV": {"rev-vdW-DF2": 0.08, "r²SCAN+rVV10": 0.1, "optB88-vdW": 0.06, "RPBE": 0.05, "range": "0.05 eV, of values near zero (0.04 eV without RPBE)"}, "reaction_energy_eV": {"rev-vdW-DF2": 0.14, "r²SCAN+rVV10": 0.22, "optB88-vdW": 0.18, "RPBE": 0.37, "range": "0.23 eV, 101% of their mean size (0.08 eV without RPBE)", "signs": "agree"}, "rates": {"about": "By transition-state theory, at kT/h over the highest in free energy of the top and the two sides, with no tunnelling, diffusion or count of equivalent paths. Where two fragments meet, a constant is per site, and is to be multiplied by both coverages. The adsorbate's atoms vibrate harmonically on a rigid slab, with imaginary modes and those under 50 cm⁻¹ raised to that, which understates the entropy of what is loosely bound.", "°C": [200, 300, 400], "forward": {"rev-vdW-DF2_zero_point_change_to_the_top_eV": -0.02, "rev-vdW-DF2_prefactor_over_the_top_at_300_°C_per_s": "5.8e+12", "log10_rate_constant_per_s": {"rev-vdW-DF2": [11.2, 11.5, 11.8], "r²SCAN+rVV10": [10.5, 10.9, 11.2], "optB88-vdW": [10.9, 11.2, 11.5], "RPBE": [8.8, 9.5, 10.1], "range": [2.4, 2.0, 1.7], "range_without_RPBE": [0.7, 0.6, 0.6]}}, "backward": "In every method its free energy only falls, so it's at the theory's ceiling of kT/h, about 1e13 per s."}, "in_rev-vdW-DF2": {"apart": {"SiIN(C(CH3)(NCH3))(CH3)*": "N to 1 Co; Si to 2 Co and 2 Si; I to 1 Co and 1 Si", "SiN(C(CH3)(NCH3))(CH3)*": "N to 1 Co and 1 Si; C to 1 Co; Si to 2 Co and 3 Si", "I*": "I to 1 Co and 1 Si"}, "along_the_path": {"before": {"eV_against_the_top_on_the_structures_mesh": -0.03, "parting_Si16–I17_Å": 2.79, "bonded": "N to 1 Co; Si to 2 Co and 2 Si; I to 1 Co"}, "top": {"eV_against_the_top_on_the_structures_mesh": 0.0, "parting_Si16–I17_Å": 3.2, "bonded": "N to 1 Co; Si to 2 Co and 2 Si; I to 1 Co"}, "after": {"eV_against_the_top_on_the_structures_mesh": -0.11, "parting_Si16–I17_Å": 4.12, "bonded": "N to 1 Co; Si to 3 Co and 2 Si; I to 1 Co"}}, "at_the_top": {"bonds_to_the_slab_Å": {"N5–Co(s)": [2.01], "Si16–Si(s)": [2.31, 2.44], "Si16–Co(s)": [2.36, 2.36], "I17–Co(s)": [2.6]}, "own_bonds_Å": {"C1–N5": 1.46, "N5–C6": 1.32, "C6–C7": 1.5, "C6–N11": 1.36, "N11–C12": 1.46, "N11–Si16": 1.77}, "bader_charge_e": -0.21, "bader_charges_e": {"C1": 0.32, "N5": -1.11, "C6": 1.02, "C7": 0.02, "N11": -1.45, "C12": 0.34, "Si16": 0.84, "I17": -0.4}, "work_function_eV": {"clean": 4.79, "with_it": 3.81}, "d_band_centre_of_the_bonded_atoms_when_clean_eV": -1.15, "largest_move_of_a_slab_atom_Å": 0.32, "wavenumbers_cm-1": "23i 31 48 61 85 99 104 108 126 148 186 195 227 234 297 322 351 426 482 540 561 680 835 969 1005 1032 1074 1097 1113 1139 1184 1343 1361 1381 1411 1416 1428 1436 1444 1454 1465 1536 2893 2927 2945 2963 2988 3005 3018 3031 3065", "structure_Å": "C1 0.00 0.00 2.64; H2 -0.18 -0.89 2.03; H3 -0.89 0.64 2.55; H4 0.09 -0.34 3.69; N5 1.21 0.68 2.17; C6 1.93 1.31 3.07; C7 1.46 1.55 4.48; H8 1.74 0.71 5.13; H9 0.38 1.67 4.52; H10 1.92 2.45 4.89; N11 3.17 1.75 2.71; C12 4.05 2.48 3.63; H13 4.25 1.90 4.55; H14 5.00 2.65 3.12; H15 3.62 3.46 3.89; Si16 3.76 1.15 1.15; I17 4.58 -1.63 2.51; Co(s) 1.65 0.67 0.21; Co(s) 4.03 0.07 -0.92; Si(s) 2.95 2.42 -0.78; Si(s) 5.75 1.73 0.11; Co(s) 4.64 -2.41 0.04"}}, "notes": ["In rev-vdW-DF2, r²SCAN+rVV10, optB88-vdW, RPBE the top lies below the reactants or the products, so the barrier is only the rise to the higher of those."], "run_times": ["a search for a fragment's poses with the learned potential PET-MAD (113 atoms): 1,129 s on 16 vCPUs (AMD EPYC).", "a search for a step's saddles with the learned potential PET-MAD (113 atoms): 1,145 s on 16 vCPUs (AMD EPYC).", "rev-vdW-DF2 search for a saddle and its ends in our DFT code, with the learned potential PET-MAD choosing the steps, 2 runs (113 atoms): 972 to 4,497 s each on 16 vCPUs (AMD EPYC, Intel Xeon).", "rev-vdW-DF2 relaxation of a slab in our DFT code (96 atoms): 26 s on 16 vCPUs (AMD EPYC).", "rev-vdW-DF2 single point on a slab in our DFT code, with a search for lower electronic states, 3 runs (96 to 113 atoms): 18 to 518 s each on 16 vCPUs (AMD EPYC).", "r²SCAN+rVV10 single point on a slab in our DFT code, with a search for lower electronic states, 2 runs (96 to 113 atoms): 169 to 173 s each on 16 vCPUs (AMD EPYC).", "optB88-vdW single point on a slab in our DFT code, with a search for lower electronic states, 2 runs (96 to 113 atoms): 42 to 172 s each on 16 vCPUs (AMD EPYC, Intel Xeon).", "RPBE single point on a slab in our DFT code, with a search for lower electronic states, 2 runs (96 to 113 atoms): 36 to 63 s each on 16 vCPUs (AMD EPYC).", "searches for saddles and their ends with a learned potential, and not DFT (113 atoms): 40 s on one shared H100.", "rev-vdW-DF2 force constants of an adsorbate by finite differences in our DFT code, 3 runs (113 atoms): 695 to 957 s each on 16 vCPUs (AMD EPYC)."]}